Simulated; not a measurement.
{"formula": "Ba3Ca7Ga4", "space_group": "C2/m", "property": "Bader charges", "method": {"name": "r²SCAN, with Bader's analysis of the density", "program": "our DFT code", "known_error": "In our tests on over 100 crystals, our DFT code's and VASP's mean charges of an element differed by 0.01 e in the median, and by about 0.3 e at most, in perchlorates, where our DFT code's match a calculation with all the electrons."}, "notes": ["Sites are numbered by element in the order of the structure's list, and are given only where an element's atoms differ by 0.05 e or more.", "A Bader charge is not an oxidation state: in a salt it's usually smaller, and in an alloy it also counts how the atoms share the space.", "Our own script averages the atoms' charges, and gives any maximum of the density on a bond between two like atoms of a non-metal or metalloid to those atoms."], "caution": "Some of these results are doubtful; see the notes after them.", "values": {"mean_charges_e": null}, "structure": {"cell": {"a": 19.198, "b": 5.29, "c": 12.233, "beta": 126.53}, "sites": [["Ba", "2a", 0, 0, 0], ["Ba", "4i", 0.3057, 0, 0.2915], ["Ca", "2c", 0, 0, 0.5], ["Ca", "4i", 0.1705, 0, 0.4161], ["Ca", "4i", 0.3067, 0, 0.9646], ["Ca", "4i", 0.4919, 0, 0.7261], ["Ga", "4i", 0.1066, 0, 0.8288], ["Ga", "4i", 0.3296, 0, 0.7275]], "relaxed_in": "r²SCAN", "starting_structure": "a calculated one from the Alexandria database"}, "ground_state": {"method": "r²SCAN", "program": "our DFT code", "energy_above_hull_meV_per_atom": 58, "magnetic_order": "antiferromagnetic"}, "notes_on_the_results": {"notes": ["A run for this analysis departs from the ground state's: a moment differs by 0.18 μB. So one of the two isn't converged, or they are in different states. For that reason its figures, which follow, don't count as the crystal's values.", "Bader charges, in e, as each element's mean: Ba +1.01, Ca +1.06 and Ga −2.62.", "Where an element's atoms differ, their charges by site are: Ba1 +1.16, Ba2 +0.94, Ca1 +0.49, Ca2 +1.16, Ca3 +1.21, Ca4 +1.12, Ga1 −2.73 and Ga2 −2.50.", "The atoms' regions have mean volumes, in Å³, of: Ba 35.3, Ca 22.0 and Ga 59.7.", "The remaining notes are on the crystal's structure and ground state.", "DFT often gives a metal weak moments that the real one lacks, so this one's may not be real."]}, "run_times": {"this_property": ["Our DFT code, r²SCAN single point with Bader charges (28 atoms, 96 k-points, spin-polarised): 4.2 min on 16 vCPUs (AMD EPYC).", "Our DFT code, r²SCAN single point with Bader charges (28 atoms, 96 k-points, spin-polarised): 7.6 min on 32 vCPUs (Intel Xeon).", "Together these used 5.2 vCPU-hours."]}}